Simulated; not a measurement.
{"series": "Cr adatoms on faces of Nb", "what_changes": "the face", "about": "These values are gathered from the members' own records, and the series may have further members that aren't given here. A pair of members is compared in the methods that have both. The methods disagree on it if two put it in opposite orders, each by more than any stated margin, and it's otherwise too close to tell if one is within that margin. Signs are counted likewise. A percentage is null where the mean size is within the margin. Agreement between methods doesn't show that they're right.", "quantities": [{"quantity": "barrier for hopping, in the easiest direction, in eV", "methods_and_checks": ["Plane-wave PAW in the DFT code. Sites and paths were searched on a learned potential that was corrected to each member's first method, and were converged in every semilocal one, while any hybrid's values are single points. A barrier for hopping is the highest saddle on the lowest route that was found from the adatom's lowest site to a copy of it, less that site's energy. On flat faces, mostly of metals, r²SCAN+rVV10's barriers have a median error of 26% against 87 measurements, which misses our mark of 20%."], "members": [{"member": "Nb(100)", "note": "Its own record lists a doubt.", "PBEsol": 1.105, "RPBE": 1.063}, {"member": "Nb(110)", "r²SCAN+rVV10": 0.2, "PBEsol": 0.268, "RPBE": 0.219}], "agreement": {"margin": 0.02, "all methods": {"on_each_member's_sign": {"agree": 2, "disagree": 0}, "on_each_pair's_order": {"agree": 1, "disagree": 0}}, "RPBE against PBEsol": {"on_each_member's_sign": {"agree": 2, "disagree": 0}, "on_each_pair's_order": {"agree": 1, "disagree": 0}, "mean_difference": -0.0455, "mean_absolute_difference_as_percent_of_the_mean_size": 6.6, "mean_absolute_difference_in_changes_between_members_as_percent_of_their_mean_size": 0.8}}}, {"quantity": "adsorption energy, in eV", "methods_and_checks": ["Plane-wave PAW in the DFT code. Sites and paths were searched on a learned potential that was corrected to each member's first method, and were converged in every semilocal one, while any hybrid's values are single points. An adsorption energy is from the clean slab and the free atom, and is negative where the atom binds. Against 26 measured adsorption energies of metal atoms, nearly all on metals, r²SCAN+rVV10's median error is 26% (0.53 eV; always guessing the measured median gives 15%), and it binds too strongly in 21. That misses our mark of 10%."], "members": [{"member": "Nb(100)", "note": "Its own record lists a doubt.", "r²SCAN+rVV10": -3.024, "PBEsol": -4.303, "RPBE": -3.14}, {"member": "Nb(110)", "r²SCAN+rVV10": -2.867, "PBEsol": -3.146, "RPBE": -2.516}], "agreement": {"margin": 0.02, "all methods": {"on_each_member's_sign": {"agree": 2, "disagree": 0}, "on_each_pair's_order": {"agree": 1, "disagree": 0}}, "PBEsol against r²SCAN+rVV10": {"on_each_member's_sign": {"agree": 2, "disagree": 0}, "on_each_pair's_order": {"agree": 1, "disagree": 0}, "mean_difference": -0.779, "mean_absolute_difference_as_percent_of_the_mean_size": 26.4, "mean_absolute_difference_in_changes_between_members_as_percent_of_their_mean_size": 636.9}, "RPBE against r²SCAN+rVV10": {"on_each_member's_sign": {"agree": 2, "disagree": 0}, "on_each_pair's_order": {"agree": 1, "disagree": 0}, "mean_difference": 0.117, "mean_absolute_difference_as_percent_of_the_mean_size": 7.9, "mean_absolute_difference_in_changes_between_members_as_percent_of_their_mean_size": 297.5}}}]}